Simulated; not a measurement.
{"formula": "C14H18F6N2O2", "space_group": "P-1", "property": "relaxed structure and formation energy", "method": {"name": "r²SCAN+rVV10", "program": "dft", "known_error": "On molecular and organic crystals with hydrogen in our tests, none with a Hubbard U, it put 14 formation energies 0.1 eV per atom below their measured enthalpies, and made volumes 5% too small, on average. Its competing phases and elements may have used any of our builds. Put on one zero, their energies agreed within 0.13 meV per atom in nine of ten, but about one magnetic run in fifty ended in another state."}, "notes": ["A learned potential took the relaxation's first steps, and DFT finished it. No distortion of lower symmetry was looked for, except any that an order of spins or orbitals brings, so the crystal may be unstable against one.", "The hull is built from a list of measured and predicted phases of these elements, in the same method. Most of those were relaxed by a learned potential and then loosely by DFT, which in a few left the potential's cell as it was.", "The formation energy leaves out zero-point energy, which matters with so much hydrogen.", "The cohesive energy is relative to free atoms, and not to free molecules.", "An organic compound can lie far above the hull and still keep, since its bonds change only over high barriers.", "The groups are judged by their atoms' distances, and leave out bonds to metals.", "A label such as C1 counts that element's sites, in the structure's order.", "The formation energy is relative to graphite, H₂ molecules, O₂ molecules, N₂ molecules and F₂ molecules.", "Our list of phases has no other structure of this formula, so none was compared.", "In a crystal of molecules, the gap in r²SCAN+rVV10 was typically 35 to 45% narrower than by G₀W₀ in our tests."], "structure": {"cell": {"a": 6.483, "b": 6.689, "c": 9.236, "alpha": 100.49, "beta": 108.74, "gamma": 102.16}, "sites": [["C", "2i", 0.025, 0.5002, 0.0872], ["C", "2i", 0.1012, 0.9277, 0.6768], ["C", "2i", 0.1492, 0.5737, 0.7112], ["C", "2i", 0.1644, 0.3478, 0.1355], ["C", "2i", 0.199, 0.334, 0.3041], ["C", "2i", 0.1945, 0.5543, 0.8797], ["C", "2i", 0.3434, 0.9914, 0.6737], ["H", "2i", 0.0455, 0.4205, 0.6268], ["H", "2i", 0.0781, 0.1886, 0.0531], ["H", "2i", 0.1255, 0.6614, 0.162], ["H", "2i", 0.287, 0.2178, 0.3356], ["H", "2i", 0.2786, 0.4299, 0.894], ["H", "2i", 0.2953, 0.4894, 0.3888], ["H", "2i", 0.3117, 0.7036, 0.9643], ["H", "2i", 0.3067, 0.618, 0.691], ["H", "2i", 0.3315, 0.3993, 0.1284], ["O", "2i", -0.0008, 0.0624, 0.6755], ["N", "2i", 0.0212, 0.7276, 0.6804], ["F", "2i", 0.3675, 0.8628, 0.5546], ["F", "2i", 0.3951, 0.1887, 0.6595], ["F", "2i", 0.5013, 0.9882, 0.8109]], "relaxed_in": "r²SCAN+rVV10", "before_relaxation": {"source": "a measured one from the Crystallography Open Database", "space_group": "P-1", "cell": {"a": 6.682, "b": 6.735, "c": 9.309, "alpha": 99.95, "beta": 108.56, "gamma": 101.54}, "sites": [["C", "2i", 0.0219, 0.4979, 0.086], ["C", "2i", 0.1068, 0.9297, 0.6794], ["C", "2i", 0.1529, 0.5774, 0.7163], ["C", "2i", 0.1554, 0.3436, 0.1344], ["C", "2i", 0.1852, 0.3263, 0.3009], ["C", "2i", 0.1925, 0.5564, 0.8831], ["C", "2i", 0.3402, 0.9897, 0.6759], ["H", "2i", 0.0696, 0.44, 0.6408], ["H", "2i", 0.0798, 0.2036, 0.0607], ["H", "2i", 0.1099, 0.6413, 0.1534], ["H", "2i", 0.264, 0.2193, 0.3255], ["H", "2i", 0.2679, 0.4455, 0.9013], ["H", "2i", 0.2745, 0.4622, 0.3764], ["H", "2i", 0.2901, 0.6899, 0.9582], ["H", "2i", 0.2953, 0.6221, 0.7035], ["H", "2i", 0.3014, 0.3906, 0.1274], ["O", "2i", 0.0089, 0.0644, 0.6772], ["N", "2i", 0.0291, 0.7323, 0.6841], ["F", "2i", 0.3663, 0.8625, 0.5601], ["F", "2i", 0.3894, 0.1834, 0.6587], ["F", "2i", 0.4914, 0.9863, 0.8112]]}}, "values": {"formation_energy_eV_per_atom": -0.538, "energy_above_hull_meV_per_atom": 253, "cohesive_energy_eV_per_atom": 4.6, "band_gap_eV": 4.58, "gap_is_direct": false, "least_direct_gap_eV": 4.62, "density_g_per_cm3": 1.68, "volume_Å3_per_atom": 8.5, "magnetic_order": "none", "covalent_groups_of_non_metals_per_formula_unit": {"C14H18F6N2O2": 1}, "dimensions_of_bonding": 0, "is_polar": false, "nearest_neighbours_Å": {"C–H": 1.09, "C–O": 1.22, "C–F": 1.33, "C–N": 1.34}, "neighbours": {"C1": "1 H at 1.10 Å and 3 C (2 at 1.53 and 1 at 1.54 Å)", "C2": "1 O at 1.22 Å, 1 N at 1.34 Å (O–C–N 126°) and 1 C at 1.55 Å", "C3 and C5": "2 H at 1.09 Å (108 to 109° apart), 1 N at 1.46 Å and 1 C at 1.52 Å (N–C–C 110°)", "C4 and C6": "2 H at 1.09 to 1.10 Å (107 to 108° apart) and 2 C at 1.52 to 1.53 Å (C–C–C 112°)", "C7": "3 F (1 at 1.33, 1 at 1.34 and 1 at 1.36 Å) and 1 C at 1.55 Å", "H1, H2, H3, H4, H5, H6, H7, H8 and H9": "1 C at 1.09 to 1.10 Å", "O": "1 C at 1.22 Å", "N": "3 C (1 at 1.34 and 2 at 1.46 Å)", "F1, F2 and F3": "1 C at 1.33 to 1.36 Å"}, "lowest_mixture_of_other_formulas": [{"formula": "NH4HF2", "space_group": "Pmna", "share_of_atoms": 0.381, "formation_energy_eV_per_atom": -1.183, "structure_is_from": "the Materials Project"}, {"formula": "C", "share_of_atoms": 0.321}, {"formula": "(H3O)F", "space_group": "Pnma", "share_of_atoms": 0.238, "formation_energy_eV_per_atom": -1.363, "structure_is_from": "the Materials Project"}, {"formula": "CH4", "space_group": "I-43m", "share_of_atoms": 0.059, "formation_energy_eV_per_atom": -0.258, "structure_is_from": "the Materials Project"}], "energy_above_that_mixture_meV_per_atom": 253}, "measured": ["Measured at 105 K: a = 6.682 Å, b = 6.735 Å, c = 9.309 Å, α = 99.95°, β = 108.56° and γ = 101.54° (Yadav et al., Acta Crystallographica E, 2011; COD 2230815). The relaxed volume is 5.1% smaller. In the measured cell, the relaxed fractional coordinates put every atom but H within 0.09 Å of its measured place, and every H within 0.20 Å. A measured place of H is often rough, above all where it was found with X-rays, which hardly see H and put it too near the atom that it is bonded to.", "Measured: volume 8.96 Å³/atom (105 K, diffraction)."], "notes_on_the_results": {"notes": ["Its volume ends 5% smaller than in the measured structure from which it began. The calculation leaves out thermal and zero-point expansion.", "The strongest bonds, judged by their lengths, form separate C₁₄H₁₈O₂N₂F₆ groups, and the shortest contact between those is H–F at 2.36 Å. Between atoms other than H it is F–F at 2.79 Å.", "No moments survive from a start with parallel spins.", "The band gap is indirect, from the zone-boundary point k = (0.5, 0, 0) to a point near k = (0.24, −0.5, 0.08). The least direct gap lies at the zone-boundary point k = (0.5, −0.5, 0). Here k is in the reciprocal axes of the conventional cell."]}, "run_times": {"relaxation_and_ground_state": ["The learned potential PET-MAD, first guess at the structure, which DFT may not use (42 atoms): 26 s on 4 vCPUs (AMD EPYC).", "r²SCAN+rVV10 single point (42 atoms, 36 k-points, spin-polarised): 9 s on 16 vCPUs (AMD EPYC).", "r²SCAN+rVV10 relaxation, 2 runs (42 atoms): 14 s (120 k-points, 2 steps) and 21 s (36 k-points, 13 steps) on 16 vCPUs (AMD EPYC).", "r²SCAN+rVV10 single point with band energies, 2 runs (42 atoms, 36 k-points): 13 s (bands at 59 k-points) and 17 s (bands at 117 k-points) on 16 vCPUs (AMD EPYC).", "Together these used 21 vCPU-minutes."]}}